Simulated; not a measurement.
{"formula": "TiSe2", "space_group": "P-3m1", "property": "the optical frequencies, with the atoms that move in each", "method": {"name": "lattice dynamics at Γ, starting from the crystal as relaxed in revPBE+D3", "program": "our DFT code", "run_in": "revPBE+D3", "as_run": ["Our DFT code calculated the vibrations at Γ by perturbation theory in revPBE+D3, for the relaxed crystal."], "in_general": "The harmonic frequencies at the zone centre of the primitive cell are calculated in the ground state's own method and magnetic order, for a metal or an insulator. They leave out the longitudinal shift, anharmonicity and the rest of the zone, so they can't show that a crystal is stable. Against 15 or more crystals' measurements, r²SCAN's and HSE06's highest frequency was typically 2 or 3% off, more if soft. Our DFT code gives the force constants, or VASP the forces on displaced atoms, from which our own scripts take them. The scripts impose the crystal's symmetry and the acoustic sum rule, and find the modes."}, "notes": ["Our DFT code calculated the vibrations at Γ by perturbation theory in revPBE+D3, for the relaxed crystal."], "structure": {"cell": {"a": 3.453, "c": 5.727}, "sites": [["Ti", "1a", 0, 0, 0], ["Se", "2d", "1/3", "2/3", 0.2721]], "relaxed_in": "revPBE+D3", "starting_structure": "a measured one from the Crystallography Open Database"}, "values": {"lowest_optical_vibration_at_Γ_in_cm⁻¹": 144, "highest_vibration_at_Γ_without_the_longitudinal_shift_in_cm⁻¹": 328}, "notes_on_the_results": {"notes": ["Optical vibrations at Γ in cm⁻¹, each with the element that has the largest share of its kinetic energy: 144 (×2, 100% Se), 177 (×2, 77% Ti), 215 (100% Se), 328 (77% Ti).", "Each element's frequency in cm⁻¹, if one of its atoms moved in every primitive cell, all in step, with the other atoms held, as a root mean square over sites and directions: Ti 209 and Se 146. That leaves out the forces between an atom and its own copies, the nearest 3.5 Å away, so an atom that moved alone could be far faster. The root mean square of all the frequencies at Γ, with the three acoustic ones as zero, is 169 cm⁻¹."]}, "run_times": {"this_calculation": ["Our DFT code, revPBE+D3 DFPT Γ-point phonons with their ground state (3 atoms, 3,600 k-points): 34 s on 16 vCPUs (AMD EPYC)."]}}